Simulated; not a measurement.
{"formula": "Ba2AtBrF2", "space_group": "P4mm", "property": "refractive index and optical absorption", "method": {"name": "r²SCAN+rVV10 by independent particles, moved to HSE06's gap, without excitons, local fields, phonons or spin–orbit coupling", "program": "dft", "known_error": "In our tests on 54 crystals with direct gaps over 1.2 eV, it missed the refractive index measured below the gap by 3% on average, while Abbe numbers were about a quarter too high, and absorption near the edge was often only half the measured."}, "notes": ["If p, d or f levels of At form a band edge, spin–orbit coupling mixes them, which can shrink the spread between polarisations.", "The onsets rest on HSE06's gap, which is too narrow in such halides, and leave out excitons, which lower a real edge and so take back part of that error. In our tests on five, that gap lay from 1.5 eV under the measured edge of absorption to 0.3 above it.", "The remaining notes are on the crystal's structure and ground state.", "Nearly all the compounds of At from which the hull is built are copies of like elements' compounds, so a missing competing phase is likelier than usual.", "Spin–orbit coupling, left out unless a result names it, is strong in At. In our r²SCAN tests it raised four astatides' formation energies by 0.2 eV per At atom, lowered KAtF₄'s by as much, and narrowed the astatides' gaps by up to 0.9 eV.", "The gap of a halide in r²SCAN+rVV10 is typically 25 to 35% too narrow, by our tests.", "With spin–orbit coupling a gap in r²SCAN+rVV10 is usually too narrow, so it needn't be nearer the real one than the gap without."], "caution": "Some of these results are doubtful; see the notes after them.", "values": {"refractive_index_at_long_wavelengths": 1.88, "electronic_permittivity": 3.52, "refractive_index_at_589_nm": 1.92, "refractive_index_at_589_nm_by_polarisation": {"across c": 1.93, "along c": 1.9}, "birefringence_at_long_wavelengths": 0.023, "birefringence_at_589_nm": 0.025, "abbe_number": 31, "onset_of_direct_absorption_at_1_per_μm_eV": 5.18, "onset_above_band_gap_eV": 0.13, "onset_of_direct_absorption_at_10_per_μm_eV": 5.87, "direct_absorption_at_589_nm_per_μm": 0, "efficiency_of_an_ideal_solar_cell_0.5_μm_thick_by_direct_absorption_percent": 0.0}, "structure": {"cell": {"a": 4.547, "c": 8.163}, "sites": [["Ba", "1a", 0, 0, 0], ["Ba", "1b", 0.5, 0.5, 0.3389], ["At", "1a", 0, 0, 0.5476], ["Br", "1b", 0.5, 0.5, 0.8663], ["F", "2c", 0.5, 0, 0.1777]], "relaxed_in": "r²SCAN+rVV10", "starting_structure": "a guess, made by putting other elements into another crystal's structure, with its cell estimated from like compounds, by learned potentials and a fit to DFT's volumes"}, "ground_state": {"method": "r²SCAN+rVV10", "program": "dft", "energy_above_hull_meV_per_atom": 14, "magnetic_order": "none"}, "notes_on_the_results": {"notes": ["Every transition is moved up by 0.57 eV, which makes the least direct gap 5.05 eV, as in HSE06. That is also its band gap.", "The transition across r²SCAN+rVV10's least direct gap, at Γ, is allowed: its Kane energy 2|p|²/m is 1.17 eV, as a mean over polarisations (1.8 across c and 0.00 along c). That is summed over the 2 transitions within about 0.03 eV of the lowest.", "Some polarisation reaches 1 per μm at 5.12 eV, and at 5.80 eV all of them do, a spread of 0.68 eV. By axis, it is first reached at 5.12 eV across c and 5.80 eV along c.", "Up to 12 eV, the mean ε₂, smoothed by 0.1 eV, has peaks of 7.2 at 6.7 eV, 6.5 at 7.5 eV and 3.8 at 10.0 eV.", "Spin–orbit coupling, which is left out, narrows the least direct gap by 0.88 eV, and may move the onsets by as much."]}, "run_times": {"this_property": ["HSE06 single point (6 atoms, 32 k-points): 12 s on 16 vCPUs (Intel Xeon).", "r²SCAN+rVV10 single point with independent-particle optics, 2 runs (6 atoms, 100 k-points): 21 s (1 k-point for the optics, 26 empty bands) and 2.7 min (41 empty bands, k·p interpolation between the k-points) on 4 vCPUs (Intel Xeon).", "Together these used 16 vCPU-minutes."]}}